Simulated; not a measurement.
{"formula": "Mg(NH3)2Br2", "space_group": "Pnma", "property": "orbital make-up of the electronic states", "method": {"name": "r²SCAN+rVV10, with Löwdin's projections of the states", "program": "our DFT code", "known_error": "In our tests on 61 crystals, our DFT code and VASP agreed within 0.05 eV on a centre and 1 point on a share nine times in ten, but another choice of orbitals often changes a share by 10 to 60% of itself, and typically moves a centre by 0.1 eV, or by 0.3 for an early metal's d and 0.7 for a metal's p."}, "notes": ["Our DFT code projects the states on free atoms' orbitals, made orthogonal by Löwdin's method, and our own script averages over energy, so counts and shares are approximate.", "A shell's centre is the mean energy of the middle 80% of its filled states, over all its element's atoms, and its marks are the means around their 10% and 90% points. Its count includes its share of the bonds, so a formally empty shell has one too.", "What a shell has below the lowest energy that is counted, as in the 2s bands of N, O and F, is left out, so its count can be short.", "Energies are from the valence-band top, and states are counted down to −12 eV. A shell may have gaps between its marks, so its centre is a mean and needn't be a level. Weight in a distant band can pull a mark far out, and the centre too.", "The shares of the highest filled and the lowest empty state are means over any states that are degenerate with them. Those within 0.3 eV can differ, since a flatter band nearby can outweigh that state.", "These states are calculated without spin–orbit coupling, which would split Br 4p.", "The remaining notes are on the crystal's structure and ground state.", "The gap in r²SCAN+rVV10 is typically 20 to 30% too narrow, by our tests."], "caution": "Some of these results are doubtful; see the notes after them.", "structure": {"cell": {"a": 5.897, "b": 7.892, "c": 11.794}, "sites": [["Mg", "4c", 0.0018, 0.25, 0.0002], ["N", "4c", 0.2383, 0.25, 0.6236], ["N", "4c", 0.255, 0.25, 0.1291], ["H", "4c", 0.295, 0.25, 0.7051], ["H", "4c", 0.4172, 0.25, 0.0994], ["H", "8d", 0.1333, 0.1477, 0.6168], ["H", "8d", 0.2438, 0.1479, 0.1818], ["Br", "8d", 0.2227, 0.0017, 0.8857]], "relaxed_in": "r²SCAN+rVV10", "starting_structure": "a calculated one from the Materials Project"}, "values": {"filled_shells": {"N 2p": {"electrons_per_atom": 4.4, "centre_eV": -4.83, "lower_mark_eV": -6.3, "upper_mark_eV": -1.6}, "H 1s": {"electrons_per_atom": 0.5, "centre_eV": -6.13, "lower_mark_eV": -6.3, "upper_mark_eV": -5.0}, "Br 4p": {"electrons_per_atom": 5.7, "centre_eV": -0.95, "lower_mark_eV": -2.2, "upper_mark_eV": -0.4}}, "shares_within_0.3_eV_of_the_valence_band_top_percent": {"Br 4p": 89, "N 2p": 10, "the rest": 1}, "shares_within_0.3_eV_of_the_conduction_band_bottom_percent": {"H 1s": 34, "Br 4p": 2, "N 2p": 1, "the rest": 63}, "shares_of_the_highest_filled_state_percent": {"Br 4p": 79, "N 2p": 19, "the rest": 2}, "shares_of_the_lowest_empty_state_percent": {"H 1s": 34, "Br 4p": 1, "the rest": 65}}, "ground_state": {"method": "r²SCAN+rVV10", "program": "our DFT code", "energy_above_hull_meV_per_atom": 0, "magnetic_order": "none"}, "notes_on_the_results": {"notes": ["The rest of the states lies in shells that aren't named, such as most elements' outer s, or in no orbital, as between the atoms. At the conduction-band bottom it is so large that the named shells are a poor description. Most metals' empty p shells aren't projected on, so their neighbours' counts and shares take in part of that weight."]}, "run_times": {"this_property": ["Our DFT code, r²SCAN+rVV10 single point with density of states (44 atoms, 60 k-points, 350-point k-mesh for the density of states): 47 s on 16 vCPUs (AMD EPYC)."]}}